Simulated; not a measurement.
{"formula": "Ba7BiSe5", "space_group": "Cmcm", "property": "orbital make-up of the electronic states", "method": {"name": "r²SCAN+rVV10, with Löwdin's projections of the states", "program": "our DFT code", "known_error": "In our tests on 61 crystals, our DFT code and VASP agreed within 0.05 eV on a centre and 1 point on a share nine times in ten, but another choice of orbitals often changes a share by 10 to 60% of itself, and typically moves a centre by 0.1 eV, or by 0.3 for an early metal's d and 0.7 for a metal's p."}, "notes": ["Our DFT code projects the states on free atoms' orbitals, made orthogonal by Löwdin's method, and our own script averages over energy, so counts and shares are approximate.", "A shell's centre is the mean energy of the middle 80% of its filled states, over all its element's atoms, and its marks are the means around their 10% and 90% points. Its count includes its share of the bonds, so a formally empty shell has one too.", "Energies are from the Fermi level, and states are counted down to −17 eV. A shell may have gaps between its marks, so its centre is a mean and needn't be a level. Weight in a distant band can pull a mark far out, and the centre too.", "Densities of states are of both spins, and are converged to about 5%, except beside narrow peaks and in dips. Those at the Fermi level are averaged over about 0.1 eV, so beside a steep edge they take in its tail.", "The rest of the states lies in shells that aren't named, such as most elements' outer s, or in no orbital, as between the atoms. Most metals' empty p shells aren't projected on, so their neighbours' counts and shares take in part of that weight.", "The empty d shell of Ba is projected on for the shares, and not for the counts.", "The d shell of Ba is wide enough to take in part of the neighbours' states, so its weight at the Fermi level can be too high.", "These states are calculated without spin–orbit coupling, which would split Ba 5p, Bi 6p and Se 4p.", "The remaining notes are on the crystal's structure and ground state.", "r²SCAN+rVV10 can give a metal moments that are too large, or that the real one lacks, and can choose the wrong order."], "caution": "The crystal's structure or ground state is in some doubt; see the notes after the results.", "values": {"filled_shells": {"Ba 5p": {"electrons_per_atom": 6.0, "centre_eV": -14.36, "lower_mark_eV": -14.9, "upper_mark_eV": -13.6}, "Bi 6s": {"electrons_per_atom": 1.8, "centre_eV": -10.1, "lower_mark_eV": -10.5, "upper_mark_eV": -10.1}, "Bi 6p": {"electrons_per_atom": 4.9, "centre_eV": -1.61, "lower_mark_eV": -2.2, "upper_mark_eV": -1.1}, "Se 4p": {"electrons_per_atom": 5.5, "centre_eV": -3.33, "lower_mark_eV": -4.0, "upper_mark_eV": -2.9}}, "states_at_the_fermi_level_per_eV_per_atom": 0.13, "mean_states_per_eV_per_atom_in_ranges_from_the_fermi_level": {"−1.5 to 0 eV": 0.11, "−0.3 to 0 eV": 0.24, "0 to 0.3 eV": 0.15, "0 to 1.5 eV": 0.48}, "shares_at_the_fermi_level_percent": {"Ba 5d": 76, "Bi 6p": 3, "Se 4p": 3, "the rest": 17}, "states_at_the_fermi_level_per_eV_per_atom_of_its_element": {"Ba 5d": 0.18, "Bi 6s": 0.004, "Bi 6p": 0.057, "Se 4p": 0.011}}, "structure": {"cell": {"a": 4.756, "b": 15.354, "c": 27.668}, "sites": [["Ba", "4c", 0, 0.4654, 0.25], ["Ba", "8f", 0, 0.0911, 0.6088], ["Ba", "8f", 0, 0.1798, 0.177], ["Ba", "8f", 0, 0.3641, 0.5349], ["Bi", "4c", 0, 0.7961, 0.25], ["Se", "4a", 0, 0, 0], ["Se", "8f", 0, 0.2727, 0.0724], ["Se", "8f", 0, 0.4565, 0.6406]], "relaxed_in": "r²SCAN+rVV10", "starting_structure": "a calculated one from the Alexandria database"}, "ground_state": {"method": "r²SCAN+rVV10", "program": "our DFT code", "energy_above_hull_meV_per_atom": 27, "magnetic_order": "ferromagnetic", "kind_of_order_is_decided_in_this_method": false}, "notes_on_the_results": {"notes": ["Within 1.5 eV of the Fermi level the density of states, per eV and atom and averaged over about 0.1 eV, is highest (0.79) at +1.10 eV. Unaveraged, it is under 0.002, as in a gap or a very light band, from about −0.70 to −0.45 eV.", "The remaining notes are on the crystal's structure and ground state.", "The magnetic order is undecided, since a rougher run with opposed spins, which are slight within the atomic spheres, ended near or below parallel spins and wasn't followed up.", "The ground state's bands, in r²SCAN+rVV10, touch or overlap only slightly, and that functional can close a real gap.", "Spin–orbit coupling takes the ground state's density of states at the Fermi level from 0.13 to 0.09 per eV per atom."]}, "run_times": {"this_property": ["Our DFT code, r²SCAN+rVV10 single point with density of states, 2 runs (26 atoms, 192 k-points, 675-point k-mesh for the density of states, spin-polarised): 14 min each on 16 vCPUs (AMD EPYC).", "Of these, the runs added for the analysis of the shells (methods run: r²SCAN+rVV10) used 3.9 vCPU-hours.", "Of these, the runs added for the analysis of the Fermi level (methods run: r²SCAN+rVV10) used 3.7 vCPU-hours.", "A calculation may also rest on runs that weren't added for it."]}}